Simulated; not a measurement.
{"property": "core-level binding energies and their shifts (XPS)", "surface": "bare AlN(10-10)", "species": "Si2H6 (disilane), after a reaction on the surface. It is split into H4Si2 (bonded to the surface's N) and 2 × H (bonded to the surface's Al). Within the adsorbate 2 Si–H bonds opened.", "structure_from": "r²SCAN+rVV10 in our DFT code relaxed it, after a search with a learned potential. That search was for the whole adsorbate and met this product on the way, so other products may lie lower, and the barrier to it wasn't calculated. In that functional it lies at -4.42 eV from the clean slab and the free adsorbate.", "series": ["Core levels of the products of the adsorption of Si2H6 on the bare nonpolar faces of hexagonal semiconductors, changing the compound"], "slab": "The slab was cut from the bulk crystal, with 4 bilayers and a bare, relaxed back. The lowest 2 are held. Here its cell has 48 Al, 48 N, 2 Si and 6 H in all, on 0.93 nm², which makes 1.08 of the added species per nm².", "definition": "A binding energy is the energy that takes one electron out of that atom's core shell, with the other electrons relaxed and the nuclei held, as in the main line of an X-ray photoelectron spectrum (XPS). It counts from the clean face's vacuum level, with the substrate's own lines held where they are on the clean face, as spectra are aligned in practice. A measured spectrum counts from the sample's Fermi level, and so lies several eV lower, so it's the distances between the lines here, the substrate's included, that compare with one. A shift is this line less the other, so that a positive one is a higher binding energy. Its initial-state part is the change in the depth of the shell's Kohn–Sham level without a hole, and its final-state part is the rest, which is negative where the hole is better screened. Satellites, multiplets and vibrations are left out.", "method": "Plane-wave PAW DFT in VASP 6.6.1, in r²SCAN, HSE06 and PBEsol, all on that one structure, with a cutoff of 450 eV, real-space projectors, Gaussian smearing of 0.05 eV, the Γ point, and the Coulomb kernel cut off across the vacuum. The PAW files are Al_GW, N_GW, Si_GW and H. Each energy is the difference of two self-consistent total energies, with and without the hole (ΔSCF). The hole is spherical and has no spin, and the rest of the core is frozen. The runs have no spin. The electron leaves the slab. Our own classical correction turns the thin slab, with a hole in every cell, into a thick solid with one hole. It treats the hole as a charge in a layered dielectric (after Komsa and Pasquarello, Phys. Rev. Lett. 110, 095505, 2013), whose permittivity is the slab's own answer to a field in r²SCAN. With a hole the bands' fillings are held, with few or no empty bands, so VASP's warnings of too few bands and of their order are expected. The energy is minimised until a step gains under 3 meV, or for at most 16 steps (twice, if those still gain over 30), in PBEsol from the ground state's orbitals, and then in each other functional from the last one's. That aims at the state which grows out of the ground state, though where the hole pulls an empty level down, electrons can drift into it. Charges are Bader's, from critic2, and count the hole's own. They're only a rough guide to a shift, since a hole makes its atom's basin swell, and the border between two atoms of one element moves easily. So a species' gain of Bader electrons overstates what the hole draws from the slab, most of all where its atom is bonded to the surface. A bond here is a distance within about 0.4 Å of the sum of two covalent radii. For H that is 0.3 Å, so a line's fragment may be named without an H that bridges to the surface.", "scale": "The calculation gives only differences, so each functional is made to match one measured line of each element, which no shift depends on: Si 2p3/2 at 107.1 eV in SiH4 gas (our estimate from the 107.3 eV that Ozaki et al., 2016 give for Si 2p, which we take for the doublet's centre); N 1s at 405.52 eV in NH3 gas (as given by Jana and Herbert, 2023); Al 2p3/2 at 72.7 eV from the Fermi level in aluminium (as given by Preobrajenski et al., 2021), with HSE06 made to match r²SCAN on AlCl3 gas instead. ", "known_errors": "Our lab check was on OH, water and small molecules on oxides, half of them on TiO₂. r²SCAN missed 14 measured shifts between two lines of one element in one sample by 0.30 eV on average, or 11% of their mean size (HSE06 by 0.31 eV and PBEsol by 0.29 eV), and by 1.1 at most, and had the right sign in 14 of the 14 of 0.2 eV or more. It missed 4 distances between lines of unlike elements by 0.34 eV on average, or 0.16% (HSE06 by 0.26 eV and PBEsol by 0.53 eV), and by 0.5 at most. That met our own marks. It had no case like this one, with such a species on this sort of substrate, so these values' errors may be larger. The scale of Al is set in a metallic crystal, and carries over to other materials less well. On such scales r²SCAN's binding energies of gases were off from measurements by -0.1 to +0.1 eV for Sn, -1.2 to -0.3 eV for Ti, -1.1 to -0.3 eV for Cr, +0.3 to +0.4 eV for Fe and +0.2 to +0.9 eV for Co (at most 0.3%), and no other element was tested. A distance between such a line and another element's has that error too, and shifts between like compounds should be surer. On the molecules by which we chose the PAW files, r²SCAN's shifts differed on average from those of all-electron PySCF, whose whole core relaxes, by 0.18 eV for Si (7%; 6 molecules; 0.11 eV in the final-state part alone), 0.04 eV for N (1%; 8 molecules; 0.02 eV in the final-state part alone) and 0.15 eV for Al (6%; 6 molecules; 0.09 eV in the final-state part alone). In tests on a few insulators and semiconductors, a line moved by 0.03 eV on average and 0.16 at most with the holes twice as far apart, at the same coverage (21 holes, in PBEsol); by 0.03 eV on average and 0.10 at most with a thicker slab (9 holes, in PBEsol); by 0.01 eV on average and 0.08 at most with a finer k-mesh (15 holes, in PBEsol); by 0.03 eV on average and 0.13 at most with a cutoff of 600 eV and exact projectors (9 holes, in r²SCAN). Between our thin slabs of one compound, the distance of the substrate's own lines from each other varies by up to about 0.4 eV (0.7 in SrTiO₃). No shift of a surface species from a free molecule was checked against measurements, and such a one also has the error of the face's vacuum level. The lines are for this coverage, and include the field of the species in the other cells. In three PBEsol tests outside metals, a quarter of the coverage moved a line by 0.14 to 0.37 eV, or 14 to 27% of the species' change to the vacuum level. A line also depends on its structure: bonds 0.02 Å shorter moved one molecule's Hf 4f by 0.22 eV.", "substrate": {"about": "Its own lines are of a hole on one atom near the clean slab's middle, which is only 4 Å under its outermost atoms, moved by their initial-state shifts to the mean of that element's atoms there.", "binding_energy_eV": {"Al 2p3/2": {"r²SCAN": 77.53, "HSE06": 77.4, "PBEsol": 77.48}, "N 1s": {"r²SCAN": 401.11, "HSE06": 401.12, "PBEsol": 401.35}}, "electronic_permittivity_in_the_slab's_middle_in_r²SCAN": 4.3, "change_of_the_vacuum_level_from_the_clean_face's_in_r²SCAN_eV": 0.14}, "lines": [{"line": "Si 2p3/2", "atom": "Si1", "which_is": "Si in H4Si2, bonded to 2 H and Si, and to N of the surface", "atoms_like_it_with_itself": 2, "bond_lengths_ang": {"H": [1.48, 1.57], "Si": [2.38], "surface N": [1.73]}, "height_over_the_clean_face's_outermost_heavy_atom_ang": 1.6, "binding_energy_eV": {"r²SCAN": 106.17, "HSE06": 106.24, "PBEsol": 106.15}, "shifts": [{"from": "free Si2H6's Si bonded to 3 H and Si", "eV": {"r²SCAN": -0.41, "HSE06": -0.36, "PBEsol": -0.47}, "initial-state_part_in_r²SCAN_eV": 1.27, "final-state_part_in_r²SCAN_eV": -1.68}], "in_r²SCAN": {"bader_charge_without_and_with_the_hole_e": [2.07, 1.16], "species'_gain_of_bader_electrons_with_the_hole": 0.51, "correction_for_the_hole's_images_already_included_eV": 3.51}}, {"line": "N 1s", "atom": "N2", "which_is": "surface N bonded to 3 Al, and to Si of the species", "atoms_like_it_with_itself": 2, "bond_lengths_ang": {"Al": [1.9, 1.92, 1.98], "species Si": [1.73]}, "height_over_the_clean_face's_outermost_heavy_atom_ang": 0.0, "binding_energy_eV": {"r²SCAN": 402.17, "HSE06": 402.19, "PBEsol": 402.36}, "shifts": [{"from": "the substrate's own line", "eV": {"r²SCAN": 1.06, "HSE06": 1.07, "PBEsol": 1.0}, "initial-state_part_in_r²SCAN_eV": 0.86, "final-state_part_in_r²SCAN_eV": 0.2}], "in_r²SCAN": {"bader_charge_without_and_with_the_hole_e": [-2.38, -1.78], "correction_for_the_hole's_images_already_included_eV": 3.38}}, {"line": "Al 2p3/2", "atom": "Al3", "which_is": "surface Al bonded to H and 3 N", "atoms_like_it_with_itself": 2, "bond_lengths_ang": {"H": [1.6], "N": [1.88, 1.89, 1.98]}, "height_over_the_clean_face's_outermost_heavy_atom_ang": 0.1, "binding_energy_eV": {"r²SCAN": 77.87, "HSE06": 77.76, "PBEsol": 77.81}, "shifts": [{"from": "the substrate's own line", "eV": {"r²SCAN": 0.34, "HSE06": 0.36, "PBEsol": 0.33}, "initial-state_part_in_r²SCAN_eV": 0.16, "final-state_part_in_r²SCAN_eV": 0.18}], "in_r²SCAN": {"bader_charge_without_and_with_the_hole_e": [2.35, 2.53], "correction_for_the_hole's_images_already_included_eV": 3.36}}], "agreement_of_the_functionals": {"shifts_whose_sign_they_agree_on": 3, "shifts_whose_sign_they_disagree_on": 0, "their_mean_span": "0.07 eV, or 11% of the shifts' mean size"}, "clean_face's_top_atoms'_binding_energies_in_r²SCAN_eV": ["N bonded to 3 Al, 0.0 Å deep: 400.17", "Al bonded to 3 N, 0.2 Å deep: 78.31", "Al bonded to 4 N, 0.8 Å deep: 77.14", "N bonded to 4 Al, 0.8 Å deep: 401.69"], "structure": {"about": "In Å, with z along the outward normal. The atoms with lines are numbered, and the rest of the species and the slab's nearest atoms follow.", "cell_ang": [[10.556, 0.0, 0.0], [-4.685, 8.773, 0.0], [0.0, 0.0, 22.0]], "atoms": ["Si1 0.00 0.00 0.00", "N2 0.60 -0.42 -1.57", "Al3 1.55 -2.16 -1.49", "Si -2.10 -1.12 0.00", "H -3.10 0.08 -0.09", "H -2.64 -1.87 1.15", "H 0.92 0.03 1.15", "H -0.44 1.50 -0.09", "H 1.68 -2.35 0.10", "N -2.09 -1.86 -1.56", "N 0.42 -3.33 -2.43", "N 3.16 -1.90 -2.45", "Al -1.00 -0.66 -2.56", "Al -3.60 0.92 -1.73", "Al -0.87 2.38 -1.73", "Al 1.77 0.83 -2.43", "H -1.09 -3.83 0.09", "N -1.89 1.00 -2.48", "N 5.93 -0.45 -2.45", "N 0.84 2.47 -2.45", "Al -3.36 3.75 -2.38", "Al -0.62 5.19 -2.37", "N -1.70 3.94 -1.64", "Al -1.17 -3.62 -1.49", "N 1.98 0.29 -4.25", "N -0.72 -1.18 -4.29", "Al 4.20 -0.54 -1.81", "N 3.38 1.01 -1.61", "Al 6.77 -2.14 -2.43", "N -4.43 2.48 -1.64", "Al 0.17 -2.86 -4.25", "Al 2.88 -1.39 -4.27"]}, "run_times": ["the ground state of a slab in VASP, in PBEsol and then r²SCAN and then HSE06, with its answer to a field (104 atoms): 509 s on 16 vCPUs (AMD EPYC).", "a core hole of a slab in VASP, in PBEsol and then r²SCAN and then HSE06, 3 runs (104 atoms): 306 to 343 s each on 16 vCPUs (AMD EPYC, Intel Xeon)."]}